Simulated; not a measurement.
{"formula": "Ti3Co2Ga", "space_group": "P4/mmm", "property": "optical response and colour of a metal", "method": {"name": "r²SCAN", "program": "dft", "known_error": "In our tests on 21 metals, its reflectance near 633 nm missed the measured one by 4 percentage points in the median, but by 19 to 28 in copper, TiN and AuAl₂, and in an earlier test by 38 in VN."}, "notes": ["The spectrum is that of independent particles, without local fields or spin–orbit coupling. The free electrons' damping isn't calculated, but taken as 0.1 eV. The transitions between bands are smeared by 0.1 eV, and their lifetimes, which would smooth peaks and dips, are left out.", "A reflectance is a flat surface's at normal incidence, and the colour is that of its mirror reflection in daylight. They and ε are means over polarisations. The film is free-standing and has that mean ε, and the sunlight is AM1.5G. The sphere is far smaller than the wavelength, and a value for a range is a mean over photon energy.", "These are the figures of the magnetic order that is given, and can change much with that order. The plasma energy and colour can be far off if the moments are false.", "The lowest plasmon is taken as the first energy at which ε₁ rises through zero with an ε₂ under 2, or under 5 if that zero is sharp. The strongest peak of energy loss can lie far higher. Over 8 eV ε₁ often grazes zero, so the plasmon can be many eV wide, and another zero could have counted. Its energy hasn't been tested against measurement.", "The remaining notes are on the crystal's structure and ground state.", "r²SCAN puts the magnetic metals Cr, Fe and Co too low in energy beside many of their compounds, so one that has been made can seem unstable, most of all where that element is among its competing phases.", "r²SCAN can give a metal moments that are too large, or that the real one lacks, and can choose the wrong order."], "values": {"unscreened_plasma_energy_of_free_electrons_eV": 2.67, "least_unscreened_plasma_energy_over_polarisations_eV": 2.47, "polarisation_of_plasmon_and_onset": "across c", "lowest_plasmon_eV": 15.58, "interband_onset_eV": null, "reflectance_percent": {"450 nm": 51, "550 nm": 51, "633 nm": 50, "650 nm": 50}, "permittivity_at_633_nm": {"ε1": 10, "ε2": 21}, "interband_ε2": {"0.5 eV": 57, "0.75 eV": 36, "1 eV": 22, "1.25 eV": 23, "1.5 eV": 22, "2 eV": 21, "3 eV": 22, "5 eV": 9.6}, "colour_CIELAB": {"L*": 76, "a*": -1, "b*": -1, "C*": 2}, "sunlight_absorbed_by_an_opaque_piece_percent": 47, "daylight_through_a_10_nm_film_percent": 20, "width_of_hyperbolic_range_eV": 0.0, "absorption_of_a_small_sphere_in_water_um2_per_um3": {"400 to 700 nm": 9.7, "700 to 1350 nm": 4.6}, "mean_interband_ε2_from_800_to_2500_nm": 30}, "structure": {"cell": {"a": 3.023, "c": 9.268}, "sites": [["Ti", "1a", 0, 0, 0], ["Ti", "2g", 0, 0, 0.3179], ["Co", "2h", 0.5, 0.5, 0.1605], ["Ga", "1d", 0.5, 0.5, 0.5]], "relaxed_in": "r²SCAN", "starting_structure": "a calculated one from the Alexandria database"}, "ground_state": {"method": "r²SCAN", "program": "dft", "energy_above_hull_meV_per_atom": 39, "magnetic_order": "ferromagnetic"}, "notes_on_the_results": {"notes": ["The free electrons' plasma energy is 2.67 eV (2.8 across c and 2.5 along c). The plasmon is given for light polarised across c, where the crystal conducts best. That polarisation's ε₁ first rises through zero at 0.88 eV, but with an ε₂ of 24 that is too damped to count as a plasmon. The lowest zero that is sharp, or has little loss, is the plasmon at 15.58 eV.", "For light polarised across c, the ε₂ of the transitions between bands is already over 1 at 0.3 eV, the lowest energy that is looked at, so no onset is given. A clear window, in which it stays under 1 just above the plasmon, is looked for only where the plasmon lies under 5 eV.", "At 633 nm, depending on the polarisation, it reflects 51% across c and 47% along c, a contrast of 4 points.", "The absorption of a small sphere of it in water has no strong, clear peak between 0.5 and 5 eV, but rises to 53 μm² per μm³ by 5 eV. The sphere's plasmon needs ε₁ near −3.5 and a small ε₂.", "From 0.33 eV to 0.87 eV, ε₁ is negative for one polarisation and positive for another, and that is the widest of several such stretches. But to count as hyperbolic it has to be larger in size than ε₂ in both, and no such range is 0.05 eV wide. Within that stretch it comes nearest at 0.60 eV, where ε is −10 + 51i across c and 14 + 56i along c."]}, "run_times": {"this_property": ["r²SCAN single point with independent-particle optics (6 atoms, 1,024 k-points, 96 bands, k·p interpolation between the k-points, spin-polarised): 1.9 min on 4 vCPUs (AMD EPYC)."]}}